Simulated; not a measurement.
{"formula": "V4CP2", "space_group": "P-62m", "property": "surface energy and work function", "of": {"face": "(0 0 0 1)", "terminations": ["V6P5, with V6C3P at 1.58 Å beneath it as cut", "V6C3P, with V6P5 at 1.57 Å beneath it as cut"]}, "method": {"name": "r²SCAN on a slab", "program": "dft", "known_error": "In our r²SCAN tests on four faces of Fe and Ni, work functions were 0.25 to 1.0 eV too low, and Fe's mean surface energy matched measurement; other magnets' are untested."}, "notes": ["The slab was started in the crystal's magnetic order, and no other was tried at the face.", "The surface stress is rough: in our test on one face of a metal, it went from 0.8 to 1.9 N/m with the mesh and the thickness.", "The slab's two sides differ, so its energy and stress are their means, and any pair of numbers is in the order of the terminations.", "The slab is bare and stoichiometric. A learned potential (PET-OMat) chose its cut and starting positions, from which r²SCAN relaxed it, with its middle held. A reconstruction may have been missed, and no other thickness was tried."], "caution": "The crystal's structure or ground state is in some doubt; see the notes after the results.", "values": {"mean_surface_energy_J_per_m2": 2.58, "work_function_eV": [4.28, 3.92], "mean_tensile_surface_stress_averaged_over_directions_N_per_m": 0.1, "outer_atoms_move_out_from_slab_middle_A": [{"V": -0.16, "P": 0.16}, {"V": -0.09, "C": -0.1, "P": 0.11}]}, "structure": {"cell": {"a": 9.488, "c": 3.15}, "sites": [["V", "3f", 0.186, 0, 0], ["V", "3f", 0.4665, 0, 0], ["V", "6k", 0.2077, 0.7559, 0.5], ["C", "3g", 0.3304, 0, 0.5], ["P", "1b", 0, 0, 0.5], ["P", "2c", "1/3", "2/3", 0], ["P", "3f", 0.7175, 0, 0]], "relaxed_in": "r²SCAN", "starting_structure": "a calculated one from the Materials Project", "slab": {"atoms": 84, "thickness_A": 12.6, "surface_cell": {"a": 9.49, "b": 9.49, "gamma": 120.0}}}, "ground_state": {"method": "r²SCAN", "program": "dft", "energy_above_hull_meV_per_atom": 0, "magnetic_order": "ferromagnetic", "kind_of_order_is_decided_in_this_method": false}, "notes_on_the_results": {"notes": ["The cut breaks 38.5 V–V (2.86 to 3.15 Å), 19.2 V–P (2.37 to 2.40 Å) and 7.7 V–C (2.04 to 2.09 Å) bonds per nm², for the two new faces together.", "The remaining notes are on the crystal's structure and ground state.", "The magnetic order is undecided, since the lowest states are too close to rank with confidence. DFT often gives a metal weak moments that the real one lacks, so this one's may not be real."]}, "run_times": {"this_property": ["The learned potential PET-OMat, first guess at the structure, which DFT may not use (21 atoms): 9 s on 4 vCPUs (AMD EPYC).", "The learned potential PET-OMat, screening and relaxations of candidate slabs, 5 runs: from 45 s (at most 96 atoms, 1 face) to 2.1 min (at most 96 atoms, 6 faces) on 16 vCPUs, summing to 6.6 min.", "r²SCAN relaxation in a fixed cell, 3 runs (spin-polarised, cell with vacuum): from 2.5 min (84 atoms, 16 k-points, 7 steps) to 5.9 min (63 atoms, 36 k-points, 6 steps) on 16 vCPUs (AMD EPYC), summing to 12 min.", "r²SCAN single point, 9 runs (spin-polarised): from 54 s (21 atoms, 756 k-points) to 4.8 min (63 atoms, 72 k-points, cell with vacuum) on 16 vCPUs (AMD EPYC), summing to 29 min.", "Together these used 13 vCPU-hours.", "These runs were for 3 cuts of its faces together."]}}